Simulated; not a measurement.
{"formula": "SrZn4Ge3", "space_group": "P4/mmm", "property": "surface energy and work function", "of": {"face": "(1 0 0)", "terminations": ["SrZn2Ge, with Zn2Ge2 at 2.21 Å beneath it as cut", "Zn2Ge2, with SrZn2Ge at 2.21 Å beneath it as cut"]}, "method": {"name": "r²SCAN on a slab", "program": "dft", "known_error": "In our r²SCAN tests, work functions were 0.2 eV too low on average and up to 0.7 (37 faces of 16 crystals), and five elements' mean surface energies within 21% of measurement; compounds' are untested."}, "notes": ["The surface stress is rough: in our test on one face of a metal, it went from 0.8 to 1.9 N/m with the mesh and the thickness.", "The slab's two sides differ, so its energy and stress are their means, and any pair of numbers is in the order of the terminations.", "The slab is bare and stoichiometric. A learned potential (PET-OMat) chose its cut and starting positions, from which r²SCAN relaxed it, with its middle held. A reconstruction may have been missed, and no other thickness was tried."], "values": {"mean_surface_energy_J_per_m2": 0.81, "work_function_eV": [3.54, 4.63], "mean_tensile_surface_stress_averaged_over_directions_N_per_m": 1.5, "outer_atoms_move_out_from_slab_middle_A": [{"Sr": -0.06, "Zn": 0.07, "Ge": 0.11}, {"Zn": 0.02, "Ge": 0.07}]}, "structure": {"cell": {"a": 4.419, "c": 7.885}, "sites": [["Sr", "1a", 0, 0, 0], ["Zn", "4i", 0, 0.5, 0.3239], ["Ge", "1b", 0, 0, 0.5], ["Ge", "2h", 0.5, 0.5, 0.1594]], "relaxed_in": "r²SCAN", "starting_structure": "a calculated one from the Alexandria database", "slab": {"atoms": 24, "thickness_A": 13.3, "surface_cell": {"a": 4.42, "b": 7.88, "gamma": 90.0}}}, "ground_state": {"method": "r²SCAN", "program": "dft", "energy_above_hull_meV_per_atom": 42, "magnetic_order": "none"}, "notes_on_the_results": {"notes": ["The cut breaks 11.5 Sr–Ge (3.37 Å), 11.5 Zn–Ge (2.56 to 2.61 Å) and 5.7 Sr–Zn (3.38 Å) bonds per nm², besides 11.5 Zn–Zn (3.12 Å) contacts, for the two new faces together."]}, "run_times": {"this_property": ["The learned potential PET-OMat, first guess at the structure, which DFT may not use (8 atoms): 7 s on 4 vCPUs (Intel Xeon).", "The learned potential PET-OMat, screening and relaxations of candidate slabs, 3 runs (at most 112 atoms): from 46 s (1 face) to 4.1 min (12 faces) on 16 vCPUs, summing to 7.2 min.", "r²SCAN relaxation in a fixed cell, 3 runs (cell with vacuum): from 21 s (32 atoms, 36 k-points, 4 steps) to 95 s (32 atoms, 36 k-points, 14 steps) on 16 vCPUs, summing to 3.5 min.", "r²SCAN single point, 3 runs: from 21 s (8 atoms, 1,365 k-points) to 3.0 min (32 atoms, 65 k-points, cell with vacuum) on 4 vCPUs, summing to 4.4 min.", "r²SCAN single point, 3 runs: from 11 s (16 atoms, 9×9×9 k-mesh) to 32 s (24 atoms, 91 k-points, cell with vacuum) on 16 vCPUs (AMD EPYC), summing to 66 s.", "Together these used 3.4 vCPU-hours.", "These runs were for 3 cuts of its faces together."]}}